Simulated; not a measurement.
{"material": "Pd₂In with Cu on 6 of 16 Pd sites", "family": "alloyed compounds of solder joints and wire bonds", "design": {"compound": "Pd2In", "pad_additive": "Cu", "pad_percent": 40, "solder_additive": "none", "solder_percent": 10}, "formula": "Pd5Cu3In4", "started_from": "a structure of the plain compound from a list of calculated crystals, which a learned potential may have relaxed", "space_group_of_that_start": "Pnma", "method": "r²SCAN, at 0 K, with the cell and atoms relaxed and without spin–orbit coupling", "check_against_measurements": {"summary": "For plain compounds the change of volume passed its check against diffraction, where differences between two missed by 1.6 percentage points (root mean square, 106 crystals), or 2.1 for those of Fe and Co (19). So did an additive's effect on it in alloys without Fe or Co, missing by 0.8 in 10 series. The heat was compared with calorimetry on 52 crystals, and on 11 additions, whose effects it missed by 3.7 kJ for each mole of atoms, against a bar of 2.5, and the energy above rivals is unchecked.", "properties": {"change of volume": {"bar": "missed, with an error in an additive's effect of 1.01 percentage points in alloys with Fe or Co, the only ones that missed, against a bar of 1 and 1.7 for predicting no change", "least_change_taken_as_resolved": "2.2 percentage points"}, "heat of reaction": {"bar": "missed, with an error in a change of 11 kJ for each mole of atoms, against a bar of 8 and 27 for predicting no change", "least_change_taken_as_resolved": "11.1 kJ/mol of atoms"}}}, "warnings": "The compound is in the lowest of the ordered structures that were tried, which isn't always the one that is known, and it may form only when hot or under pressure. Most measured compounds of Cu, Ni, Fe and Co give out more heat than is calculated, so a positive heat needn't mean that one doesn't form. The rivals are the elements and a list of binary compounds, calculated in the same way, with no solid solutions or ternary compounds. Phonons aren't tested.", "volume_change_on_forming_from_the_solid_elements_percent": -10.75, "heat_of_formation_kJ_per_mole_of_atoms": -37.09, "energy_above_its_rivals_kJ_per_mole_of_atoms": 4.89, "rivals_lowest_mixture_by_shares_of_the_atoms": {"Cu": 0.25, "Pd2In3": 0.231, "Pd5In3": 0.519}, "largest_move_of_an_atom_on_relaxing_angstrom": 0.21, "largest_strain_of_the_cells_shape_percent": 1.8, "passes_the_test_of_stability": true, "test_of_stability": "On relaxing, no atom moves by over 0.6 Å and the cell's shape strains by at most 12%. The crystal also lies at most 5 kJ for each mole of atoms above its rivals, or, if the compound without additives already lies above its own rivals, at most 5 kJ more than that.", "volume_cubic_angstrom_per_atom": 15.918, "density_g_per_cm3": 10.276, "structure_before_relaxing": {"cell_angstrom": [[5.6004, 0.0, 0.0], [0.0, 4.1621, 0.0], [0.0, 0.0, 8.1967]], "symbols": ["In", "In", "In", "In", "Cu", "Cu", "Cu", "Pd", "Pd", "Pd", "Pd", "Pd"], "fractional_positions": [[0.67616, 0.0, 0.89997], [0.32384, 0.5, 0.10003], [0.17616, 0.0, 0.60003], [0.82384, 0.5, 0.39997], [0.57176, 0.0, 0.23078], [0.42824, 0.5, 0.76922], [0.07176, 0.0, 0.26922], [0.92824, 0.5, 0.73078], [0.8441, 0.5, 0.07283], [0.1559, 0.0, 0.92717], [0.3441, 0.5, 0.42717], [0.6559, 0.0, 0.57283]]}, "structure_after_relaxing": {"cell_angstrom": [[5.5462, 0.0, 0.0393], [0.0, 4.1363, 0.0], [0.0591, 0.0, 8.3268]], "symbols": ["In", "In", "In", "In", "Cu", "Cu", "Cu", "Pd", "Pd", "Pd", "Pd", "Pd"], "fractional_positions": [[0.68723, 0.0, 0.91046], [0.35199, 0.5, 0.08974], [0.14339, 0.0, 0.58994], [0.81849, 0.5, 0.41217], [0.58773, 0.0, 0.24981], [0.41056, 0.5, 0.74842], [0.09401, 0.0, 0.24882], [0.91252, 0.5, 0.74168], [0.86065, 0.5, 0.09465], [0.18243, 0.0, 0.91676], [0.32743, 0.5, 0.4135], [0.62357, 0.0, 0.58406]]}, "additives_sites": "One ordered arrangement, the lowest that the learned potential PET-MAD found on relaxing candidates. It also gave the starting volume.", "unused_percentage": "Where the design's additive is \"none\", nothing is added, and the percentage beside it has no effect.", "run_times": ["search of arrangements with the learned potential PET-MAD (24 atoms): 76 s on 16 vCPUs (Intel Xeon).", "r²SCAN relaxation of the cell, 2 runs (12 atoms): 370 to 1,642 s each on 16 vCPUs (Intel Xeon).", "r²SCAN bands in the DFT code (12 atoms): 50 s on 16 vCPUs (AMD EPYC)."]}